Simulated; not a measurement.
{"formula": "Pd6SnB2", "space_group": "C2/m", "property": "optical response and colour of a metal", "method": {"name": "r²SCAN", "program": "dft", "known_error": "In our tests on 21 metals, its reflectance near 633 nm missed the measured one by 4 percentage points in the median, but by 19 to 28 in copper, TiN and AuAl₂, and in an earlier test by 38 in VN."}, "notes": ["The spectrum is that of independent particles, without local fields or spin–orbit coupling. The free electrons' damping isn't calculated, but taken as 0.1 eV. The transitions between bands are smeared by 0.1 eV, and their lifetimes, which would smooth peaks and dips, are left out.", "A reflectance is a flat surface's at normal incidence, and the colour is that of its mirror reflection in daylight. They and ε are means over polarisations. The film is free-standing and has that mean ε, and the sunlight is AM1.5G. The sphere is far smaller than the wavelength, and a value for a range is a mean over photon energy.", "The lowest plasmon is taken as the first energy at which ε₁ rises through zero with an ε₂ under 2, or under 5 if that zero is sharp."], "structure": {"cell": {"a": 8.734, "b": 3.203, "c": 9.393, "beta": 97.38}, "sites": [["Pd", "4i", 0.0443, 0, 0.2923], ["Pd", "4i", 0.2648, 0, 0.8689], ["Pd", "4i", 0.3458, 0, 0.4291], ["Sn", "2a", 0, 0, 0], ["B", "4i", 0.3006, 0, 0.6518]], "relaxed_in": "r²SCAN", "starting_structure": "a calculated one from the Alexandria database"}, "values": {"unscreened_plasma_energy_of_free_electrons_eV": 5.9, "least_unscreened_plasma_energy_over_polarisations_eV": 5.13, "polarisation_of_plasmon_and_onset": "in the direction in which the crystal conducts best", "lowest_plasmon_eV": null, "interband_onset_eV": null, "reflectance_percent": {"450 nm": 48, "550 nm": 49, "633 nm": 52, "650 nm": 53}, "permittivity_at_633_nm": {"ε1": -2.9, "ε2": 13}, "interband_ε2": {"0.5 eV": 46, "0.75 eV": 23, "1 eV": 19, "1.25 eV": 16, "1.5 eV": 14, "2 eV": 13, "3 eV": 9.7, "5 eV": 7.9}, "plasmonic_quality_−ε1/ε2_at_633_nm": 0.22, "colour_CIELAB": {"L*": 76, "a*": 1, "b*": 2, "C*": 2}, "sunlight_absorbed_by_an_opaque_piece_percent": 38, "daylight_through_a_10_nm_film_percent": 32, "width_of_hyperbolic_range_eV": 0.0, "absorption_of_a_small_sphere_in_water_um2_per_um3": {"400 to 700 nm": 22, "700 to 1350 nm": 6.6}, "mean_interband_ε2_from_800_to_2500_nm": 21}, "ground_state": {"method": "r²SCAN", "program": "dft", "energy_above_hull_meV_per_atom": 71, "magnetic_order": "none"}, "notes_on_the_results": {"notes": ["The free electrons' plasma energy is 5.90 eV (6.5 perpendicular to the bc plane, 6.0 along b and 5.1 along c). The plasmon is given for light polarised in the direction in which the crystal conducts best. That polarisation's ε₁ first rises through zero at 2.26 eV, but with an ε₂ of 11 that is too damped to count as a plasmon. That polarisation has no plasmon up to 24 eV.", "For light polarised in the direction in which the crystal conducts best, the ε₂ of the transitions between bands is already over 1 at 0.3 eV, the lowest energy that is looked at, so no onset is given.", "At 633 nm, depending on the polarisation, the reflectance runs from 49 to 55%, a contrast of 6 points.", "The absorption of a small sphere of it in water has no strong, clear peak between 0.5 and 5 eV, but rises to 55 μm² per μm³ by 5 eV. The sphere's plasmon needs ε₁ near −3.5 and a small ε₂.", "From 4.58 eV to 6.59 eV, ε₁ is negative for one polarisation and positive for another, and that is the widest of several such stretches. But to count as hyperbolic it has to be larger in size than ε₂ in both, and no such range is 0.05 eV wide. Within that stretch it comes nearest at 6.12 eV, where ε is −0.72 + 5.9i perpendicular to the ab plane and 0.75 + 6.1i along a."]}, "run_times": {"this_property": ["r²SCAN single point with independent-particle optics (9 atoms, 540 k-points, 137 bands, k·p interpolation between the k-points): 73 s on 16 vCPUs (AMD EPYC)."]}}